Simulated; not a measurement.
{"formula": "AgTi3S6", "space_group": "P-31c", "property": "Bader charges", "method": {"name": "r²SCAN, with Bader's analysis of the density", "program": "our DFT code", "known_error": "In our tests on over 100 crystals, our DFT code's and VASP's mean charges of an element differed by 0.01 e in the median, and by about 0.3 e at most, in perchlorates, where our DFT code's match a calculation with all the electrons."}, "notes": ["A Bader charge is not an oxidation state: in a salt it's usually smaller, and in an alloy it also counts how the atoms share the space.", "Our own script averages the atoms' charges, and gives any maximum of the density on a bond between two like atoms of a non-metal or metalloid to those atoms.", "Electrons between the atoms, as in an electride, count as an atom's unless the density has a maximum there."], "structure": {"cell": {"a": 5.95, "c": 12.784}, "sites": [["Ag", "2c", "1/3", "2/3", 0.25], ["Ti", "2b", 0, 0, 0], ["Ti", "4f", "1/3", "2/3", -0.0017], ["S", "12i", 0.0032, 0.333, 0.6112]], "relaxed_in": "r²SCAN", "starting_structure": "a calculated one from the Open Quantum Materials Database"}, "values": {"mean_charges_e": {"Ag": 0.58, "Ti": 1.81, "S": -1.0}, "mean_basin_volumes_Å3": {"Ag": 18.1, "Ti": 8.9, "S": 25.2}}, "ground_state": {"method": "r²SCAN", "program": "our DFT code", "energy_above_hull_meV_per_atom": 1, "magnetic_order": "none"}, "run_times": {"this_property": ["Our DFT code, r²SCAN single point with Bader charges (20 atoms, 294 k-points): 16 s on 16 vCPUs (AMD EPYC)."]}}